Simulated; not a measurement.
{"formula": "MgV2O2F6", "space_group": "C2", "property": "orbital make-up of the electronic states", "method": {"name": "r²SCAN+U (U = 1 eV on V), with Löwdin's projections of the states", "program": "our DFT code", "known_error": "In our tests on eleven compounds of Cr to Ni, VASP's U, which acts on other orbitals than our DFT code's, gave the d states 1 to 9 points more of the valence edge, in one made the lowest empty state another band's, and moved the d states' centre up by up to 0.4 eV and the anion's p down by up to 0.6 in the five where those were compared, while another choice of orbitals often changes a share by 10 to 60% of itself."}, "notes": ["Our DFT code projects the states on free atoms' orbitals, made orthogonal by Löwdin's method, and our own script averages over energy, so counts and shares are approximate.", "A shell's centre is the mean energy of the middle 80% of its filled states, over all its element's atoms, and its marks are the means around their 10% and 90% points. Its count includes its share of the bonds, so a formally empty shell has one too.", "What a shell has below the lowest energy that is counted, as in the 2s bands of N, O and F, is left out, so its count can be short.", "Energies are from the valence-band top, and states are counted down to −12 eV. A shell may have gaps between its marks, so its centre is a mean and needn't be a level. Weight in a distant band can pull a mark far out, and the centre too.", "The U lowers the filled states of the shell that it acts on and raises the empty ones, so these figures depend on its size.", "The shares of the highest filled and the lowest empty state are means over any states that are degenerate with them. Those within 0.3 eV can differ, since a flatter band nearby can outweigh that state.", "The rest of the states lies in shells that aren't named, such as most elements' outer s, or in no orbital, as between the atoms. Most metals' empty p shells aren't projected on, so their neighbours' counts and shares take in part of that weight.", "The remaining notes are on the crystal's structure and ground state.", "In our tests on five chlorides and bromides, the gap in r²SCAN with a U was up to 1.5 eV too narrow. We have tested no fluoride, whose gap may be several eV too narrow.", "r²SCAN+U can choose the wrong magnetic order, or give one to a crystal that really has none.", "A U can give moments to a compound with one d electron that really has none, as it does the metal SrVO₃, and VO₂, whose ions really pair."], "caution": "The crystal's structure or ground state is in some doubt; see the notes after the results.", "structure": {"cell": {"a": 13.63, "b": 4.707, "c": 4.58, "beta": 108.3}, "sites": [["Mg", "2a", 0, 0, 0], ["V", "4c", 0.1963, 0.0792, 0.6752], ["O", "4c", 0.205, 0.3414, 0.4476], ["F", "4c", 0.0895, 0.2065, 0.8344], ["F", "4c", 0.0888, 0.8666, 0.3802], ["F", "4c", 0.2023, 0.745, 0.9653]], "relaxed_in": "r²SCAN+U (U = 1 eV on V)", "starting_structure": "a calculated one from the Materials Project"}, "values": {"filled_shells": {"V 3d": {"electrons_per_atom": 2.9, "centre_eV": -3.46, "lower_mark_eV": -6.0, "upper_mark_eV": -0.1}, "O 2p": {"electrons_per_atom": 4.6, "centre_eV": -3.63, "lower_mark_eV": -5.6, "upper_mark_eV": -2.2}, "F 2p": {"electrons_per_atom": 5.7, "centre_eV": -4.41, "lower_mark_eV": -5.9, "upper_mark_eV": -3.0}}, "shares_within_0.3_eV_of_the_valence_band_top_percent": {"V 3d": 80, "F 2p": 15, "O 2p": 3, "the rest": 1}, "shares_within_0.3_eV_of_the_conduction_band_bottom_percent": {"V 3d": 75, "O 2p": 18, "F 2p": 6, "the rest": 2}, "shares_of_the_highest_filled_state_percent": {"V 3d": 78, "F 2p": 15, "O 2p": 6, "the rest": 1}, "shares_of_the_lowest_empty_state_percent": {"V 3d": 77, "O 2p": 17, "F 2p": 5, "the rest": 1}, "other_spins_edge_below_the_valence_band_top_eV": 1.94, "other_spins_edge_above_the_conduction_band_bottom_eV": 0.88, "top_and_bottom_have_opposite_spins": false}, "ground_state": {"method": "r²SCAN+U", "program": "our DFT code", "energy_above_hull_meV_per_atom": 88, "magnetic_order": "ferromagnetic", "kind_of_order_is_decided_in_this_method": false}, "notes_on_the_results": {"notes": ["The remaining notes are on the crystal's structure and ground state.", "Another structure of this formula, one from the Materials Project in space group P1, lies 25 meV per atom below the crystal.", "The magnetic order is undecided, since the lowest states are too close to rank with confidence.", "The electrons with a U may settle in several states, and this is the lowest that a search found in this cell."]}, "run_times": {"this_property": ["Our DFT code, r²SCAN+U single point with density of states (11 atoms, 6×6×6 k-mesh, 13×13×13 k-mesh for the density of states, spin-polarised): 2.9 min on 16 vCPUs (Intel Xeon)."]}}